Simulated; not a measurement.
{"formula": "Mn2Ir5GeB2", "space_group": "P4/mbm", "property": "orbital make-up of the electronic states", "method": {"name": "r²SCAN, with Löwdin's projections of the states", "program": "our DFT code", "known_error": "In our tests on 61 crystals, our DFT code and VASP agreed within 0.05 eV on a centre and 1 point on a share nine times in ten, but another choice of orbitals often changes a share by 10 to 60% of itself, and typically moves a centre by 0.1 eV, or by 0.3 for an early metal's d and 0.7 for a metal's p."}, "notes": ["Our DFT code projects the states on free atoms' orbitals, made orthogonal by Löwdin's method, and our own script averages over energy, so counts and shares are approximate.", "A shell's centre is the mean energy of the middle 80% of its filled states, over all its element's atoms, and its marks are the means around their 10% and 90% points. Its count includes its share of the bonds, so a formally empty shell has one too.", "Energies are from the Fermi level, and states are counted down to −12 eV, or −17 for Ge 4s, Ge 4p and B 2p. A shell may have gaps between its marks, so its centre is a mean and needn't be a level. Weight in a distant band can pull a mark far out, and the centre too.", "Densities of states are of both spins, and are converged to about 5%, except beside narrow peaks and in dips. Those at the Fermi level are averaged over about 0.1 eV, so beside a steep edge they take in its tail.", "The rest of the states lies in shells that aren't named, such as most elements' outer s, or in no orbital, as between the atoms. Most metals' empty p shells aren't projected on, so their neighbours' counts and shares take in part of that weight.", "These states are calculated without spin–orbit coupling, which would split Ir 5d.", "The remaining notes are on the crystal's structure and ground state.", "r²SCAN can give a metal moments that are too large, or that the real one lacks, and can choose the wrong order."], "values": {"filled_shells": {"Mn 3d": {"electrons_per_atom": 5.5, "centre_eV": -3.25, "lower_mark_eV": -5.3, "upper_mark_eV": -1.4}, "Ir 5d": {"electrons_per_atom": 8.0, "centre_eV": -3.9, "lower_mark_eV": -7.1, "upper_mark_eV": -1.4}, "Ge 4s": {"electrons_per_atom": 1.3, "centre_eV": -10.87, "lower_mark_eV": -13.1, "upper_mark_eV": -5.9}, "Ge 4p": {"electrons_per_atom": 2.9, "centre_eV": -5.66, "lower_mark_eV": -9.2, "upper_mark_eV": -2.2}, "B 2p": {"electrons_per_atom": 2.6, "centre_eV": -5.94, "lower_mark_eV": -8.5, "upper_mark_eV": -2.3}}, "states_at_the_fermi_level_per_eV_per_atom": 0.16, "mean_states_per_eV_per_atom_in_ranges_from_the_fermi_level": {"−1.5 to 0 eV": 0.46, "−0.3 to 0 eV": 0.14, "0 to 0.3 eV": 0.2, "0 to 1.5 eV": 0.46}, "shares_at_the_fermi_level_percent": {"Ir 5d": 57, "Mn 3d": 13, "B 2p": 9, "Ge 4p": 4, "Ge 4s": 1, "the rest": 16}, "states_at_the_fermi_level_per_eV_per_atom_of_its_element": {"Mn 3d": 0.11, "Ir 5d": 0.19, "Ge 4s": 0.021, "Ge 4p": 0.071, "B 2p": 0.071}}, "structure": {"cell": {"a": 9.387, "c": 2.903}, "sites": [["Mn", "4g", 0.1759, 0.6759, 0], ["Ir", "2c", 0, 0.5, 0.5], ["Ir", "8j", 0.0724, 0.2126, 0.5], ["Ge", "2a", 0, 0, 0], ["B", "4g", 0.3745, 0.8745, 0]], "relaxed_in": "r²SCAN", "starting_structure": "a calculated one from the Alexandria database"}, "ground_state": {"method": "r²SCAN", "program": "our DFT code", "energy_above_hull_meV_per_atom": 0, "magnetic_order": "antiferromagnetic"}, "notes_on_the_results": {"notes": ["Within 1.5 eV of the Fermi level the density of states, per eV and atom and averaged over about 0.1 eV, is highest (0.90) at the lower end of that range. Within 1.5 eV of the Fermi level it is lowest (0.13) at −0.20 eV."]}, "run_times": {"this_property": ["Our DFT code, r²SCAN single point with density of states (40 atoms, 96 k-points, 588-point k-mesh for the density of states, spin-polarised): 8.8 min on 16 vCPUs (Intel Xeon)."]}}